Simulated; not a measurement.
{"formula": "CsSiB3O7", "space_group": "Pna2_1", "property": "orbital make-up of the electronic states", "method": {"name": "r²SCAN, with Löwdin's projections of the states", "program": "our DFT code", "known_error": "In our tests on 61 crystals, our DFT code and VASP agreed within 0.05 eV on a centre and 1 point on a share nine times in ten, but another choice of orbitals often changes a share by 10 to 60% of itself, and typically moves a centre by 0.1 eV, or by 0.3 for an early metal's d and 0.7 for a metal's p."}, "notes": ["Our DFT code projects the states on free atoms' orbitals, made orthogonal by Löwdin's method, and our own script averages over energy, so counts and shares are approximate.", "A shell's centre is the mean energy of the middle 80% of its filled states, over all its element's atoms, and its marks are the means around their 10% and 90% points. Its count includes its share of the bonds, so a formally empty shell has one too.", "What a shell has below the lowest energy that is counted, as in the 2s bands of N, O and F, is left out, so its count can be short.", "Energies are from the valence-band top, and states are counted down to −12 eV, or −17 for Cs 5p. A shell may have gaps between its marks, so its centre is a mean and needn't be a level. Weight in a distant band can pull a mark far out, and the centre too.", "The shares of the highest filled and the lowest empty state are means over any states that are degenerate with them. Those within 0.3 eV can differ, since a flatter band nearby can outweigh that state.", "The empty d shell of Cs isn't projected on, so the other atoms' shares take in part of that weight.", "These states are calculated without spin–orbit coupling, which would split Cs 5p.", "The remaining notes are on the crystal's structure and ground state.", "The gap in r²SCAN is typically 20 to 30% too narrow, by our tests."], "caution": "Some of these results are doubtful; see the notes after them.", "structure": {"cell": {"a": 9.286, "b": 10.051, "c": 6.953}, "sites": [["Cs", "4a", 0.0094, 0.181, 0], ["Si", "4a", 0.2347, 0.3874, 0.4859], ["B", "4a", 0.0423, 0.7084, 0.9571], ["B", "4a", 0.1608, 0.5527, 0.1867], ["B", "4a", 0.178, 0.5068, 0.8496], ["O", "4a", 0.0811, 0.6615, 0.151], ["O", "4a", 0.0953, 0.6127, 0.8083], ["O", "4a", 0.1073, 0.8385, 0.9222], ["O", "4a", 0.1133, 0.2777, 0.441], ["O", "4a", 0.2009, 0.5272, 0.3727], ["O", "4a", 0.2073, 0.47, 0.0395], ["O", "4a", 0.2407, 0.4266, 0.7144]], "relaxed_in": "r²SCAN", "starting_structure": "a measured one from the Crystallography Open Database"}, "values": {"filled_shells": {"Cs 5p": {"electrons_per_atom": 6.0, "centre_eV": -5.67, "lower_mark_eV": -6.0, "upper_mark_eV": -4.6}, "Si 3p": {"electrons_per_atom": 0.9, "centre_eV": -4.77, "lower_mark_eV": -7.6, "upper_mark_eV": -1.7}, "B 2p": {"electrons_per_atom": 1.1, "centre_eV": -5.02, "lower_mark_eV": -7.2, "upper_mark_eV": -2.2}, "O 2p": {"electrons_per_atom": 5.0, "centre_eV": -2.91, "lower_mark_eV": -7.2, "upper_mark_eV": -0.6}}, "shares_within_0.3_eV_of_the_valence_band_top_percent": {"O 2p": 97, "B 2p": 1, "the rest": 2}, "shares_within_0.3_eV_of_the_conduction_band_bottom_percent": {"O 2p": 2, "B 2p": 1, "Si 3p": 1, "the rest": 97}, "shares_of_the_highest_filled_state_percent": {"O 2p": 98, "B 2p": 1, "the rest": 1}, "shares_of_the_lowest_empty_state_percent": {"O 2p": 1, "the rest": 99}}, "ground_state": {"method": "r²SCAN", "program": "our DFT code", "energy_above_hull_meV_per_atom": 0, "magnetic_order": "none"}, "notes_on_the_results": {"notes": ["The highest energy at which Cs 5p holds most of the states is −5.51 eV, with no empty range between that and the next filled states.", "The rest of the states lies in shells that aren't named, such as most elements' outer s, or in no orbital, as between the atoms. At the conduction-band bottom it is so large that the named shells are a poor description. Most metals' empty p shells aren't projected on, so their neighbours' counts and shares take in part of that weight."]}, "run_times": {"this_property": ["Our DFT code, r²SCAN single point with density of states (48 atoms, 36 k-points, 288-point k-mesh for the density of states): 3.6 min on 16 vCPUs (AMD EPYC)."]}}